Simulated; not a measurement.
{"formula": "Ni5Pt", "space_group": "C2/m", "property": "surface energy and work function", "of": {"face": "(1 1 0)", "terminations": ["Ni, with Ni at 0.60 Å, Ni at 1.19 Å and Pt at 1.82 Å beneath it as cut", "Ni, with Ni at 0.59 Å and Pt at 1.21 Å beneath it as cut"]}, "method": {"name": "r²SCAN on a slab", "program": "dft", "known_error": "In our r²SCAN tests on four faces of Fe and Ni, work functions were 0.25 to 1.0 eV too low, and Fe's mean surface energy matched measurement; other magnets' are untested."}, "notes": ["The slab was started in the crystal's magnetic order, and no other was tried at the face.", "The surface stress is rough: in our test on one face of a metal, it went from 0.8 to 1.9 N/m with the mesh and the thickness.", "The moments are sizes, for each element's outermost atoms, however deep those lie. Each is within a sphere whose radius is about 0.4 of its atom's shortest bond, so a change in that bond at the face changes the value by that alone.", "The cut breaks 52.6 Ni–Ni (2.50 to 2.55 Å) and 15.8 Ni–Pt (2.53 to 2.54 Å) bonds per nm², for the two new faces together.", "The slab's two sides differ, so its energy and stress are their means, and any pair of numbers is in the order of the terminations.", "The slab is bare and stoichiometric. A learned potential (PET-OMat) chose its cut and starting positions, from which r²SCAN relaxed it, with its middle held. A reconstruction may have been missed, and no other thickness was tried.", "The values leave out spin–orbit coupling.", "The remaining notes are on the crystal's structure and ground state.", "r²SCAN can give a metal moments that are too large, or that the real one lacks, and can choose the wrong order."], "structure": {"cell": {"a": 4.385, "b": 7.604, "c": 4.388, "beta": 109.28}, "sites": [["Ni", "2a", 0, 0, 0], ["Ni", "4g", 0, 0.3285, 0], ["Ni", "4h", 0, 0.1664, 0.5], ["Pt", "2d", 0, 0.5, 0.5]], "relaxed_in": "r²SCAN", "starting_structure": "a calculated one from the Alexandria database", "slab": {"atoms": 18, "thickness_A": 10.9, "surface_cell": {"a": 4.39, "b": 4.39, "gamma": 99.5}}}, "values": {"mean_surface_energy_J_per_m2": 2.38, "work_function_eV": [4.39, 4.5], "mean_tensile_surface_stress_averaged_over_directions_N_per_m": 1.3, "outer_atoms_move_out_from_slab_middle_A": [{"Ni": -0.2}, {"Ni": -0.18}], "moment_within_spheres_of_topmost_atoms_μB": [{"Ni": 1.0, "Pt": 0.35}, {"Ni": 0.98, "Pt": 0.32}], "their_moment_within_spheres_in_the_crystal_μB": [{"Ni": 0.87, "Pt": 0.32}, {"Ni": 0.77, "Pt": 0.32}]}, "ground_state": {"method": "r²SCAN", "program": "dft", "energy_above_hull_meV_per_atom": 8, "magnetic_order": "ferromagnetic"}, "notes_on_the_results": {"notes": ["Another cut of this face gives 2.37 J/m²."]}, "run_times": {"this_property": ["The learned potential PET-OMat, first guess at the structure, which DFT may not use (6 atoms): 11 s on 4 vCPUs (AMD EPYC).", "The learned potential PET-OMat, screening and relaxations of candidate slabs, 4 runs (at most 96 atoms): from 25 s (1 face) to 2.3 min (15 faces) on 16 vCPUs (AMD EPYC), summing to 4.3 min.", "r²SCAN relaxation in a fixed cell, 4 runs (spin-polarised, cell with vacuum): from 67 s (18 atoms, 81 k-points, 4 steps) to 4.9 min (36 atoms, 45 k-points, 5 steps) on 16 vCPUs (Intel Xeon), summing to 11 min.", "r²SCAN single point, 8 runs (spin-polarised): from 52 s (6 atoms, 2,704 k-points) to 6.0 min (36 atoms, 91 k-points, cell with vacuum) on 16 vCPUs (Intel Xeon), summing to 22 min.", "Together these used 10 vCPU-hours.", "These runs were for 4 cuts of its faces together."]}}